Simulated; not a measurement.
{"formula": "YMg14Mn", "space_group": "Amm2", "property": "orbital make-up of the electronic states", "method": {"name": "r²SCAN, with Löwdin's projections of the states", "program": "our DFT code", "known_error": "In our tests on 61 crystals, our DFT code and VASP agreed within 0.05 eV on a centre and 1 point on a share nine times in ten, but another choice of orbitals often changes a share by 10 to 60% of itself, and typically moves a centre by 0.1 eV, or by 0.3 for an early metal's d and 0.7 for a metal's p."}, "notes": ["Our DFT code projects the states on free atoms' orbitals, made orthogonal by Löwdin's method, and our own script averages over energy, so counts and shares are approximate.", "A shell's centre is the mean energy of the middle 80% of its filled states, over all its element's atoms, and its marks are the means around their 10% and 90% points. Its count includes its share of the bonds, so a formally empty shell has one too.", "Energies are from the Fermi level, and states are counted down to −12 eV, or −17 for Y 4d. A shell may have gaps between its marks, so its centre is a mean and needn't be a level. Weight in a distant band can pull a mark far out, and the centre too.", "Densities of states are of both spins, and are converged to about 5%, except beside narrow peaks and in dips. Those at the Fermi level are averaged over about 0.1 eV, so beside a steep edge they take in its tail.", "The d shell of Y is wide enough to take in part of the neighbours' states, so its weight in the filled states and at the Fermi level can be too high.", "The remaining notes are on the crystal's structure and ground state.", "r²SCAN can give a metal moments that are too large, or that the real one lacks, and can choose the wrong order."], "caution": "Some of these results are doubtful; see the notes after them.", "values": {"filled_shells": {"Y 4d": {"electrons_per_atom": 3.1, "centre_eV": -1.28, "lower_mark_eV": -3.5, "upper_mark_eV": -0.2}, "Mn 3d": {"electrons_per_atom": 5.5, "centre_eV": -3.65, "lower_mark_eV": -4.0, "upper_mark_eV": -1.8}}, "states_at_the_fermi_level_per_eV_per_atom": 0.47, "mean_states_per_eV_per_atom_in_ranges_from_the_fermi_level": {"−1.5 to 0 eV": 0.47, "−0.3 to 0 eV": 0.44, "0 to 0.3 eV": 0.47, "0 to 1.5 eV": 0.52}, "shares_at_the_fermi_level_percent": {"Y 4d": 21, "Mn 3d": 8, "the rest": 71}, "states_at_the_fermi_level_per_eV_per_atom_of_its_element": {"Y 4d": 1.56, "Mn 3d": 0.6}}, "structure": {"cell": {"a": 10.248, "b": 6.343, "c": 11.278}, "sites": [["Y", "2a", 0, 0, 0], ["Mg", "2b", 0.5, 0, 0.0078], ["Mg", "2b", 0.5, 0, 0.5061], ["Mg", "4c", 0.2349, 0, 0.3491], ["Mg", "4c", 0.2578, 0, 0.8409], ["Mg", "4d", 0, 0.2431, 0.7492], ["Mg", "4e", 0.5, 0.2455, 0.2578], ["Mg", "8f", 0.2514, 0.2474, 0.593], ["Mn", "2a", 0, 0, 0.5151]], "relaxed_in": "r²SCAN", "starting_structure": "a calculated one from the Alexandria database"}, "ground_state": {"method": "r²SCAN", "program": "our DFT code", "energy_above_hull_meV_per_atom": 48, "magnetic_order": "ferromagnetic"}, "notes_on_the_results": {"notes": ["Within 1.5 eV of the Fermi level the density of states, per eV and atom and averaged over about 0.1 eV, is highest (0.63) at the upper end of that range. Within 1.5 eV of the Fermi level it is lowest (0.42) at the lower end of that range.", "The rest of the states lies in shells that aren't named, such as most elements' outer s, or in no orbital, as between the atoms. At the Fermi level it is so large that the named shells are a poor description. Most metals' empty p shells aren't projected on, so their neighbours' counts and shares take in part of that weight."]}, "run_times": {"this_property": ["Our DFT code, r²SCAN single point with density of states, 2 runs (16 atoms, 1,008-point k-mesh for the density of states, spin-polarised): 3.7 min (196 k-points) and 5.2 min (600 k-points) on 16 vCPUs."]}}